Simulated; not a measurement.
{"formula": "TmH3", "space_group": "P-3c1", "property": "Seebeck coefficient against doping and temperature", "of": {"carriers": "holes"}, "method": {"name": "Boltzmann equation at a constant relaxation time, on r²SCAN's bands with spin–orbit coupling", "program": "VASP 6.6.1 and BoltzTraP2 26.3.1", "known_error": "In our tests on six undoped semimetals at 300 K, it had the wrong sign in four, and missed the measured coefficients by 9 to 177 μV/K. In later tests with our DFT code on ScAs and WSi₂, whose bands overlap by over 1 eV, it had the right signs, and missed their small coefficients by up to 7 μV/K. In our tests on 18 doped crystals with gaps under 1 eV in r²SCAN, it missed 76 measured coefficients by 24 μV/K in the median, and nine in ten by under 100."}, "notes": ["The bands are VASP's, with its own PAW files, since our DFT code can't give spin–orbit coupling with the PAW files that we made to hold 4f in the core. So their gap without the coupling can differ from the ground state's.", "BoltzTraP2 interpolated the bands from 161 k-points that symmetry leaves distinct, and misses further points near the edges by about 1 meV.", "The undoped values hang on the gap, and the coefficient above all on the assumption that electrons and holes have the same relaxation time.", "Each mass is that of one parabolic band with as many holes and the same conductivity or Seebeck coefficient. Those are of the holes alone, and count the undoped crystal's own among them.", "The values without an axis are for grains of all orientations side by side.", "While one sign of carrier conducts, the coefficient depends on how the relaxation time changes with energy, and not on its length. The second set of values has scattering in proportion to the density of states, which in doped crystals missed measurements by more, nearly always falling short, and sometimes had the wrong sign.", "Doping only moves the Fermi level in the static crystal's bands, which is crude at 10²¹ per cm³. Phonon drag and polarons are left out, and whether the crystal can be so doped or so heated isn't calculated.", "The remaining notes are on the crystal's structure and ground state.", "Tm is calculated as trivalent, with its 4f electrons held in the core, so their moment and levels are left out. Its PAW file is pslibrary's, regenerated with an added f projector that was set by agreement with VASP.", "Tm's empty 4f level may really lie below the conduction band, and narrow the gap."], "caution": "Some of these results are doubtful; see the notes after them.", "values": {"net_doping_per_cm3": [1e+18, 1e+19, 1e+20, 1e+21], "seebeck_coefficient_microvolt_per_K": {"300 K": [6, 21, 45, null], "600 K": [9, 20, 72, null], "900 K": [10, 19, 79, null]}, "seebeck_coefficient_with_scattering_by_density_of_states_microvolt_per_K": {"300 K": [25, 42, 35, null], "600 K": [30, 39, 57, null], "900 K": [29, 35, 61, null]}, "seebeck_coefficient_by_axis_microvolt_per_K": {"a": {"300 K": [2, 17, 46, null], "600 K": [3, 14, 71, null], "900 K": [4, 13, 77, null]}, "c": {"300 K": [14, 29, 45, null], "600 K": [21, 31, 74, null], "900 K": [23, 31, 82, null]}}, "conductivity_over_relaxation_time_1e18_per_ohm_m_s": {"300 K": [3.7, 3.8, 8.0, null], "600 K": [5.4, 5.5, 8.6, null], "900 K": [7.3, 7.4, 9.9, null]}, "conductivity_over_relaxation_time_by_axis_1e18_per_ohm_m_s": {"a": {"300 K": [3.7, 3.8, 7.7, null], "600 K": [5.4, 5.4, 8.4, null], "900 K": [7.3, 7.4, 9.7, null]}, "c": {"300 K": [3.7, 3.8, 8.5, null], "600 K": [5.4, 5.5, 9.1, null], "900 K": [7.3, 7.4, 10, null]}}, "undoped_seebeck_coefficient_microvolt_per_K": {"300 K": 4, "600 K": 7, "900 K": 9}, "undoped_seebeck_coefficient_with_scattering_by_density_of_states_microvolt_per_K": {"300 K": 23, "600 K": 29, "900 K": 29}, "undoped_seebeck_coefficient_by_axis_microvolt_per_K": {"a": {"300 K": 0, "600 K": 1, "900 K": 3}, "c": {"300 K": 12, "600 K": 19, "900 K": 22}}, "undoped_conductivity_over_relaxation_time_1e18_per_ohm_m_s": {"300 K": 3.7, "600 K": 5.4, "900 K": 7.3}, "undoped_conductivity_over_relaxation_time_by_axis_1e18_per_ohm_m_s": {"a": {"300 K": 3.7, "600 K": 5.4, "900 K": 7.3}, "c": {"300 K": 3.6, "600 K": 5.4, "900 K": 7.2}}, "undoped_carriers_of_each_sign_per_cm3": {"300 K": 1.6e+19, "600 K": 3.1e+19, "900 K": 4.8e+19}, "fermi_level_below_the_valence_band_top_eV": {"300 K": [0.0, 0.01, 0.13, null], "600 K": [0.01, 0.02, 0.13, null], "900 K": [0.01, 0.02, 0.13, null]}, "conductivity_mass_in_electron_masses": {"300 K": [0.24, 0.25, 0.35, null], "600 K": [0.31, 0.31, 0.35, null], "900 K": [0.34, 0.34, 0.36, null]}, "seebeck_mass_in_electron_masses": {"300 K": [0.43, 0.41, 0.34, null], "600 K": [0.37, 0.36, 0.35, null], "900 K": [0.36, 0.36, 0.36, null]}, "highest_power_factor_over_relaxation_time_1e10_W_per_m_K2_s": {"300 K": 1.7, "600 K": 5.5, "900 K": 10}, "doping_at_that_power_factor_per_cm3": {"300 K": 1e+20, "600 K": 2e+20, "900 K": 3e+20}, "seebeck_coefficient_at_that_power_factor_microvolt_per_K": {"300 K": 42, "600 K": 63, "900 K": 72}, "gap_of_these_bands_eV": 0.0}, "structure": {"cell": {"a": 6.173, "c": 6.453}, "sites": [["Tm", "6f", 0.3376, 0, 0.25], ["H", "2a", 0, 0, 0.25], ["H", "4d", "1/3", "2/3", 0.1878], ["H", "12g", 0.0326, 0.3532, 0.9097]], "relaxed_in": "r²SCAN", "starting_structure": "a calculated one from the Materials Project"}, "ground_state": {"method": "r²SCAN", "program": "our DFT code", "energy_above_hull_meV_per_atom": 0, "magnetic_order_without_4f_moments": "none"}, "notes_on_the_results": {"notes": ["The undoped crystal's own electrons and holes change the coefficient by 10 μV/K or more up to 10¹⁹ per cm³ at 300 K, up to 10²⁰ at 600 K and up to 10²⁰ at 900 K, and the second set's often at heavier doping and lower temperature too. Those values hang on the gap, and on giving electrons and holes the same relaxation time. r²SCAN can close a real gap. In our DFT code and without spin–orbit coupling, HSE06 gives these bands a gap of 0.12 eV.", "The bands have next to no gap or overlap, against a gap or overlap of under 0.05 eV without spin–orbit coupling. A narrow gap or an overlap can change much with the method, and these results with it. The 4f electrons of Tm are held in the core. That leaves out their moments, which would scatter the carriers, and their levels, which may lie in the gap and trap them.", "Within 0.3 eV of their top, the valence bands have maxima at a point near k = (0.03, 0.06, 0.03) (one valley). Here k is in the reciprocal axes of the conventional cell. Valleys with a barrier of under 15 meV between them count as one.", "If the real crystal has a gap, even HSE06 may leave it too narrow or closed, since the structure was relaxed without one, which can move the bonds that set it.", "A null Seebeck coefficient at one doping is where the Fermi level would lie over 0.5 eV beyond the gap, which wasn't calculated.", "The highest power factor is sought among the dopings of 10¹⁷ to 10²¹ per cm³ that give the coefficient the carriers' own sign, and leave the Fermi level within 0.5 eV of the gap. At 300, 600 and 900 K its coefficient is under 100 μV/K in size, so the carriers' own conduction of heat would leave a poor thermoelectric.", "The remaining notes are on the crystal's structure and ground state.", "The ground state's bands, in r²SCAN, touch or overlap only slightly, and that functional can close a real gap."]}, "run_times": {"this_property": ["VASP, r²SCAN single point, 2 runs (24 atoms): 78 s (3×3×3 k-mesh, light settings) and 3.4 min (5×5×5 k-mesh) on 4 vCPUs (AMD EPYC).", "VASP, r²SCAN single point with band energies (24 atoms, 5×5×5 k-mesh, bands at 397 k-points): 13 min on 16 vCPUs (AMD EPYC).", "VASP, r²SCAN+SOC single point with band energies, 4 runs (24 atoms, 5×5×5 k-mesh): from 15 min (bands at 45 k-points) to 24 min (bands at 51 k-points) on 16 vCPUs (AMD EPYC), summing to 81 min.", "BoltzTraP2, band interpolation and Boltzmann transport (24 atoms, 4 bands, 161 irreducible k-points): 8 s on 4 vCPUs (AMD EPYC).", "BoltzTraP2, band interpolation and search for valleys (24 atoms, 4 bands, 161 irreducible k-points): 6 s on 4 vCPUs (AMD EPYC).", "Together these used 25 vCPU-hours."]}}